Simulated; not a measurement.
{"material": "amorphous Hf₇₂Sr₂₈ oxide", "nominal_atomic_percent": {"Hf": 26.47, "O": 63.24, "Sr": 10.29}, "how_its_cells_were_made": "The learned potential PET-MAD-S 1.6 cooled 6 melts of about 98 atoms (starting temperature 4300 to 4500 K) at 95 to 99 K/ps, with its pressure corrected to DFT's, to 45% of their starting temperature, and then to 300 K in a few ps. VASP, in r²SCAN+rVV10 without spin, then relaxed each glass's atoms and volume at 0 K. Springs kept the hot anions from pairing. So fast a quench leaves more disorder than a real glass has, and the composition may really crystallise or unmix.", "cell": "Number 4 of 6. One cell's values scatter about the glass's.", "atoms_in_the_cell": {"Hf": 26, "O": 62, "Sr": 10}, "structure": {"method": "A learned potential's quench, last relaxed in r²SCAN+rVV10 by our DFT code.", "cubic_cell_side_angstrom": 11.185, "positions_angstrom": {"Hf": [[5.57, 11.01, 2.79], [10.17, 1.23, 10.03], [7.99, 3.84, 9.63], [1.77, 9.54, 9.55], [8.53, 0.37, 1.48], [4.02, 3.81, 8.57], [0.3, 1.95, 2.54], [5.67, 4.18, 5.88], [1.41, 8.11, 4.5], [5.11, 5.48, 0.44], [2.44, 3.06, 5.59], [4.75, 0.84, 5.9], [3.59, 8.43, 7.3], [7.38, 6.21, 4.04], [7.88, 1.34, 7.53], [2.16, 6.46, 10.61], [9.49, 9.53, 9.19], [0.5, 3.9, 8.11], [10.19, 9.95, 3.75], [5.45, 3.24, 2.92], [2.32, 4.82, 2.28], [8.12, 2.0, 4.34], [8.97, 4.36, 6.64], [11.05, 4.09, 0.11], [9.93, 7.56, 6.74], [8.31, 4.38, 1.49]], "O": [[0.32, 7.09, 5.63], [0.71, 10.02, 4.87], [3.03, 10.52, 10.64], [11.02, 8.59, 8.16], [6.22, 5.32, 2.27], [4.32, 2.81, 6.69], [9.54, 3.34, 4.96], [2.76, 7.63, 8.98], [3.36, 6.42, 1.18], [9.54, 2.99, 8.16], [5.77, 7.13, 10.97], [0.51, 2.66, 9.8], [7.13, 2.11, 9.25], [5.43, 8.71, 7.57], [1.43, 3.49, 3.82], [0.8, 5.23, 9.74], [5.52, 4.84, 7.83], [9.31, 5.28, 11.14], [2.39, 4.31, 7.43], [2.65, 10.09, 7.74], [8.74, 11.06, 10.62], [2.03, 6.35, 3.57], [4.61, 9.4, 2.19], [1.38, 3.23, 1.21], [6.62, 10.96, 0.96], [9.23, 2.89, 10.9], [6.85, 8.01, 3.6], [4.14, 3.98, 4.36], [1.23, 8.23, 11.02], [8.14, 5.28, 8.26], [9.45, 0.28, 8.23], [0.75, 2.58, 6.6], [6.73, 4.31, 11.11], [8.7, 8.28, 10.45], [3.19, 8.18, 5.39], [7.34, 3.05, 6.54], [3.71, 5.1, 10.12], [7.04, 4.06, 4.25], [10.17, 3.72, 2.04], [9.43, 8.83, 5.18], [2.79, 1.14, 5.5], [8.84, 5.99, 2.61], [10.67, 5.33, 7.18], [9.93, 0.89, 3.44], [0.26, 8.56, 2.85], [5.77, 6.1, 5.32], [6.1, 0.35, 7.35], [4.72, 1.5, 2.2], [8.43, 0.62, 5.74], [0.19, 10.75, 9.71], [7.52, 0.07, 3.36], [7.58, 2.51, 2.25], [4.03, 3.94, 1.6], [10.51, 1.13, 0.89], [5.87, 1.9, 4.61], [0.88, 5.69, 1.07], [9.23, 9.74, 1.94], [8.43, 8.63, 7.7], [4.14, 2.17, 9.56], [8.73, 6.15, 5.58], [5.06, 10.49, 4.75], [1.66, 0.65, 2.31]], "Sr": [[10.77, 5.24, 4.02], [7.1, 9.52, 5.73], [2.3, 9.65, 1.62], [7.04, 8.54, 1.17], [5.52, 0.23, 9.85], [2.99, 1.72, 0.43], [4.48, 7.36, 3.54], [0.67, 0.18, 6.78], [6.78, 7.14, 8.81], [10.27, 7.5, 0.95]]}}, "density": {"method": "The volume that VASP's r²SCAN+rVV10 gave after the learned potential's quench.", "known_error": "It was 4% from the measured density (root mean square) in 45 oxide glasses and dense films.", "g_per_cm3": 7.72}, "thermal_conductivity": {"method": "Calculated by the harmonic theory of Allen and Feldman, in r²SCAN+rVV10 without spin, by our plane-wave PAW DFT code. That relaxed the cell's atoms again at its volume, to 0.003 eV/Å, and found its force constants by perturbation theory, at 500 eV and Γ. They were interpolated to 4×4×4 wavevectors, with the long-ranged forces of the Born charges. A mode's diffusivity sums its couplings to the others by the heat flux, and we gave that sum's delta function a Gaussian's standard deviation of 1 meV, which is four spacings of the lower half of the modes. The modes have Bose–Einstein statistics, and the structure is frozen at every temperature. Anharmonicity, the long free paths of sound waves, any electrons' heat and a film's interfaces are left out.", "known_error": "It usually reads low, and it failed its check on films. For about 55 bulk oxide glasses at room temperature, it gave a median 0.8 of the measured value, and 0.65 to 1.1 for eight in ten. About a quarter of those were measured as diffusivities, which we multiplied by our own heat capacities. For 19 oxide and nitride films the median was 0.8 too, but that range was 0.5 to 1.6, and it predicted the changes between one laboratory's films no better than assuming none. In–Zn and In–Ga–Zn oxides read 0.45 to 0.75, and no oxide of Hf or Zr could be checked. Other temperatures are nearly unchecked, and the cold values can be much lower still, as Si₃N₄'s was at 100 K.", "at_300_k_w_per_m_k": 0.693, "along_x_y_and_z_at_300_k_w_per_m_k": [0.704, 0.649, 0.727], "by_temperature_w_per_m_k": {"100 K": 0.382, "150 K": 0.501, "200 K": 0.588, "250 K": 0.649, "300 K": 0.693, "400 K": 0.747, "500 K": 0.777, "600 K": 0.795}}, "dielectric_response": {"method": "Perturbation theory in r²SCAN+rVV10 by our DFT code, on a shifted 2×2×2 mesh, with the ions' part from the harmonic modes at Γ. One soft mode can dominate that part in a cell.", "known_error": "These weren't themselves checked against measurements. In 356 oxide cells both constants were a median 2% above those of a method in VASP, whose static constant erred by about 25% against measured oxides. That one was 1.6 to 1.8 times too high for five of nine films with much La or Zr, and only 0.4 to 0.6 of the four highest measured constants, those of Nb₂O₅, SrTa₂O₆, LaLuO₃ and a bismuth borate.", "electronic_dielectric_constant": 3.81, "static_dielectric_constant": 16.0, "mean_born_charges_e": {"Hf": 4.57, "O": -2.34, "Sr": 2.6}}, "run_times": ["r²SCAN+rVV10 relaxation, perturbation theory with a field and Allen–Feldman sums in our DFT code (98 atoms): 929 s on 16 vCPUs (AMD EPYC)."]}